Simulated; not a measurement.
{"formula": "CoNi4Ru", "space_group": "C2/m", "property": "plasma frequency and Fermi velocity", "method": {"name": "r²SCAN", "program": "The DFT code and BoltzTraP2 26.3.1", "known_error": "In our tests on 28 metals, its plasma frequencies missed the measured ones by 13% in the median and were mostly too high, most of all in the magnets Fe and FeSn, at 1.7 and 2.6 times the measured."}, "notes": ["BoltzTraP2 interpolated the bands from 2018 irreducible k-points. The sums over the Fermi surface are at 300 K, without spin–orbit coupling. The plasma frequency is Drude's, unscreened. All electrons are taken to have one mean free path λ, which isn't calculated. Correlations that make electrons heavier are left out.", "These are the figures of the magnetic order that is given, and can change much with that order.", "The remaining notes are on the crystal's structure and ground state.", "r²SCAN puts the magnetic metals Cr, Fe and Co too low in energy beside many of their compounds, so one that has been made can seem unstable, most of all where that element is among its competing phases.", "r²SCAN can give a metal moments that are too large, or that the real one lacks, and can choose the wrong order."], "caution": "The crystal's structure or ground state is in some doubt; see the notes after the results.", "structure": {"cell": {"a": 7.913, "b": 3.585, "c": 5.018, "beta": 108.52}, "sites": [["Co", "2a", 0, 0, 0], ["Ni", "4i", 0.3299, 0, 0.1608], ["Ni", "4i", 0.3353, 0, 0.673], ["Ru", "2c", 0, 0, 0.5]], "relaxed_in": "r²SCAN", "starting_structure": "a calculated one from the Alexandria database"}, "values": {"plasma_frequency_eV": 4.85, "rms_fermi_velocity_1e5_m_per_s": 3.93, "resistivity_times_mean_free_path_1e-16_ohm_m2": 9.84, "lowest_plasma_frequency_eV": 4.11, "highest_plasma_frequency_eV": 5.37, "resistivity_times_mean_free_path_along_best_axis_1e-16_ohm_m2": 7.87, "resistivity_times_mean_free_path_along_worst_axis_1e-16_ohm_m2": 14.4, "spin_polarisation_of_current_percent": 34}, "ground_state": {"method": "r²SCAN", "program": "dft", "energy_above_hull_meV_per_atom": 65, "magnetic_order": "ferromagnetic"}, "notes_on_the_results": {"notes": ["The plasma frequency is 5.37 eV normal to the ab plane, 4.99 along b and 4.11 along a, with a root mean square of 4.85.", "The resistivity times λ is 7.87 × 10⁻¹⁶ Ω m² at 8° from c, 9.24 along b and 14.4 at 8° from the normal to the bc plane, with a harmonic mean of 9.84.", "The mean plasma frequency is 3.97 eV for the majority spin and 2.79 eV for the minority spin, which add in squares. In these sums the two spins have 0.21 and 0.45 states per eV and atom, with root-mean-square velocities of 5.71 and 2.73 × 10⁵ m/s. With one relaxation time, the current's spin polarisation is 34%, in favour of the majority spin.", "The remaining notes are on the crystal's structure and ground state.", "The ground state leaves out spin–orbit coupling, which is strong on Ru, and can change or remove the moments, and with them the order and any gap."]}, "run_times": {"this_property": ["r²SCAN single point with band energies, 9 runs (6 atoms, 1,470 k-points, spin-polarised): from 25 s (bands at 505 k-points) to 50 s (bands at 320 k-points) on 16 vCPUs (Intel Xeon), summing to 5.7 min.", "BoltzTraP2, band interpolation and Boltzmann transport, 3 runs (6 atoms, 14 bands): from 27 s (262 irreducible k-points) to 42 s (2,018 irreducible k-points) on 4 vCPUs (AMD EPYC), summing to 99 s.", "Together these used 98 vCPU-minutes."]}}